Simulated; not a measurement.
{"formula": "YVS3", "space_group": "Pnma", "property": "relaxed structure and formation energy", "method": {"name": "r²SCAN", "program": "dft", "known_error": "On compounds other than oxides and halides in our tests, it missed measured formation enthalpies by 0.06 eV per atom and volumes by 1.6% on average. Its competing phases and elements may have used any of our builds. Put on one zero, their energies agreed within 0.13 meV per atom in nine of ten, but about one magnetic run in fifty ended in another state."}, "notes": ["A learned potential took the relaxation's first steps, and DFT finished it. No distortion of lower symmetry was looked for, except any that an order of spins or orbitals brings, so the crystal may be unstable against one.", "The hull is built from a list of measured and predicted phases of these elements, in the same method. Most of those were relaxed by a learned potential and then loosely by DFT, which in a few left the potential's cell as it was.", "In our tests the cohesive energies of 22 transition metals missed by 0.4 eV per atom on average, and a compound carries its elements' errors in proportion.", "A label such as S1 counts that element's sites, in the structure's order.", "Our list of phases has no other structure of this formula, so none was compared.", "r²SCAN can choose the wrong magnetic order, or give one to a crystal that really has none."], "caution": "Some of these results are doubtful; see the notes after them.", "structure": {"cell": {"a": 6.804, "b": 9.085, "c": 6.239}, "sites": [["Y", "4c", 0.1023, 0.25, 0.4586], ["V", "4a", 0, 0, 0], ["S", "4c", 0.4697, 0.25, 0.6301], ["S", "8d", 0.1868, 0.56, 0.6747]], "relaxed_in": "r²SCAN", "before_relaxation": {"source": "a calculated one from the Alexandria database", "space_group": "Pnma", "cell": {"a": 6.821, "b": 9.083, "c": 6.193}, "sites": [["Y", "4c", 0.1054, 0.25, 0.4549], ["V", "4a", 0, 0, 0], ["S", "4c", 0.4715, 0.25, 0.6299], ["S", "8d", 0.1855, 0.5591, 0.6736]]}}, "values": {"formation_energy_eV_per_atom": -1.792, "energy_above_hull_meV_per_atom": 31, "cohesive_energy_eV_per_atom": 5.32, "band_gap_eV": 0.18, "gap_is_direct": false, "least_direct_gap_eV": 0.26, "density_g_per_cm3": 4.07, "volume_Å3_per_atom": 19.28, "magnetic_order": "ferromagnetic", "kind_of_order_is_decided_in_this_method": true, "net_moment_μB_per_formula_unit": 2.0, "dimensions_of_bonding": 3, "is_polar": false, "nearest_neighbours_Å": {"V–S": 2.42, "Y–S": 2.72}, "neighbours": {"Y": "8 S at 2.72 to 3.17 Å [1 more S at 3.78 Å]", "V": "6 S (2 at 2.42, 2 at 2.45 and 2 at 2.46 Å) [VS₆ octahedron]", "S1": "2 V at 2.42 Å (140° apart) and 2 Y at 2.72 Å", "S2": "2 V at 2.45 and 2.46 Å (140° apart) and 3 Y (1 at 2.75, 1 at 2.86 and 1 at 3.17 Å)"}, "shortest_distances_of_other_pairs_Å": {"Y–V": 3.54}, "lowest_mixture_of_other_formulas": [{"formula": "Y2S3", "space_group": "Ia-3", "share_of_atoms": 0.5, "formation_energy_eV_per_atom": -2.408, "structure_is_by_analogy": true}, {"formula": "V5S8", "space_group": "C2/m", "share_of_atoms": 0.325, "formation_energy_eV_per_atom": -1.2, "structure_is_from": "the Materials Project"}, {"formula": "V3S4", "space_group": "C2/m", "share_of_atoms": 0.175, "formation_energy_eV_per_atom": -1.304, "structure_is_from": "the Materials Project"}], "energy_above_that_mixture_meV_per_atom": 31}, "notes_on_the_results": {"notes": ["Through its 8 S, Y shares faces with 2 V, edges with 4 Y and 4 V, and corners with 6 Y and 2 V. Through its 6 S, V shares faces with 2 Y, edges with 4 Y, and corners with 2 Y and 6 V (V–S–V 140°).", "The formation energy is relative to hcp Y (ferromagnetic in r²SCAN, unlike the real metal; the moments lower that metal by about 40 meV per Y atom), bcc V and orthorhombic S₈.", "The Y₂S₃ in the mixture lies 9 meV per atom below a measured form, which is in space group P2_1/m (COD 4030479).", "The band gap is indirect, from a point near k = (0.15, 0.3, 0.35) to Γ. Both edges of the gap belong to the majority spin. The least direct gap within one spin lies at a point near k = (0, 0.31, 0.4). Here k is in the reciprocal axes of the conventional cell.", "Calculated moments can open a gap as narrow as this crystal's in one that is really a metal, as r²SCAN's do in TaSe₂, though a real gap may also be wider."]}, "run_times": {"relaxation_and_ground_state": ["The learned potential PET-OMat, first guess at the structure, which DFT may not use (20 atoms): 7 s on 4 vCPUs (Intel Xeon).", "r²SCAN single point, 2 runs (20 atoms): 12 s (72 k-points, light settings) and 22 s (24 k-points, spin-polarised) on 4 vCPUs (AMD EPYC).", "r²SCAN single point, 24 runs (spin-polarised): from 11 s (20 atoms, 72 k-points, light settings) to 2.6 min (80 atoms, 32 k-points) on 16 vCPUs (AMD EPYC), summing to 14 min.", "r²SCAN relaxation, 4 runs (spin-polarised): from 22 s (20 atoms, 72 k-points, 6 steps) to 75 s (80 atoms, 18 k-points, 4 steps) on 16 vCPUs (AMD EPYC), summing to 3.6 min.", "r²SCAN single point with band energies, 4 runs (20 atoms, 128 k-points, spin-polarised): from 23 s (bands at 15 k-points) to 35 s (bands at 67 k-points) on 16 vCPUs (AMD EPYC), summing to 1.9 min.", "Together these used 5.1 vCPU-hours."]}}